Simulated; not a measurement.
{"formula": "NpP2IO8", "space_group": "P-1", "property": "magnetic ground state among collinear orders", "method": {"name": "r²SCAN", "program": "dft", "known_error": "On compounds of Ce, Yb and the actinides in our tests, it told rightly whether a magnet has a net moment or is an antiferromagnet in 29 of 41, and gave moments to 30 of 43 that have no magnetic order."}, "notes": ["The moments are spins alone, and a site's is that within a sphere whose radius is about 0.4 of its atom's shortest bond.", "A label such as Np1 counts that element's sites, in the structure's order.", "A partly filled 5f shell has several states in r²SCAN, and a calculation can end in one that is up to 0.1 eV per atom above the lowest, with another gap and another ranking of the magnetic orders. An order of the 5f electrons can distort a crystal far more here than it really does: in our tests it strained a cubic one by 3.5%.", "The moments on neptunium are the spins alone, without the orbital moment, which opposes the spin and is usually as large or larger. The real moments on neptunium, and their order, may be quite different, or they may vanish.", "The fillings of the 5f orbitals in these states weren't compared, so some of the difference between them may not be a coupling of the spins.", "r²SCAN can give a metal moments that are too large, or that the real one lacks, and can choose the wrong order."], "caution": "Some of these results are doubtful; see the notes after them.", "structure": {"cell": {"a": 5.581, "b": 9.389, "c": 9.683, "alpha": 112.29, "beta": 90.56, "gamma": 93.34}, "sites": [["Np", "1a", 0, 0, 0], ["Np", "1f", 0.5, 0, 0.5], ["P", "2i", 0.0342, 0.1975, 0.7459], ["P", "2i", 0.4661, 0.8008, 0.7579], ["I", "2i", 0.2597, 0.5009, 0.2379], ["O", "2i", 0.0178, 0.3729, 0.8072], ["O", "2i", 0.0436, 0.1491, 0.8829], ["O", "2i", 0.1817, 0.8897, 0.3549], ["O", "2i", 0.2385, 0.8526, 0.8506], ["O", "2i", 0.2678, 0.156, 0.6634], ["O", "2i", 0.3124, 0.1139, 0.1436], ["O", "2i", 0.4502, 0.8419, 0.6204], ["O", "2i", 0.4683, 0.6257, 0.7108]], "relaxed_in": "r²SCAN", "starting_structure": "a calculated one from the Alexandria database"}, "values": {"magnetic_order": "ferrimagnetic", "kind_of_order_is_decided_in_this_method": false, "net_moment_μB_per_formula_unit": 0.76, "magnetisation_T": 0.038, "site_moments_μB": {"Np1": -1.83, "Np2": 2.42, "I": 0.08, "O1": 0.04, "O8": 0.04, "O2": 0.03, "O4": 0.03}, "spin_polarisation_at_fermi_level_percent": -18, "list_of_orders": [{"order": "parallel spins", "energy_meV_per_magnetic_atom": 0}, {"order": "spins opposed in half of the Np–Np pairs at 5.58 Å and none at 8.93 Å", "energy_meV_per_magnetic_atom": 21}, {"order": "spins opposed in 1/4 of the Np–Np pairs at 5.58 Å and none at 8.93 Å", "energy_meV_per_magnetic_atom": 26}, {"order": "spins opposed in all of the Np–Np pairs at 5.58 Å and none at 8.93 Å", "energy_meV_per_magnetic_atom": 49}, {"order": "the ground state's order (spins opposed in half of the Np–Np pairs at 5.58 Å and all at 8.93 Å)", "energy_meV_per_magnetic_atom": 69}]}, "ground_state": {"method": "r²SCAN", "program": "dft", "energy_above_hull_meV_per_atom": 63}, "notes_on_the_results": {"notes": ["By their coarse meshes of k-points, the list's energies can be several meV off.", "The polarisation is averaged over about 0.1 eV, and is negative since it favours the minority spin.", "The crystal's relaxation began in space group C2/m with 12 atoms in the primitive cell, and didn't keep that symmetry.", "The magnetic order is undecided, since the lowest states are too close to rank with confidence. One of them has opposed spins and no net moment, and the values are for another. Spins are opposed in all of the Np1–Np2 pairs at 5.56 Å and in none of the Np1–Np1 pairs at 5.58 Å.", "This is the lowest state found from eight collinear starts. The list's distances and energies, per Np, are from rougher runs with fewer k-points, on the structure relaxed from parallel spins. With the two compared states relaxed and with the full k-points, this state lies 20 meV per Np below parallel spins. The list leaves out further states, from +70 up.", "This order ends lower than in the list, after a relaxation that strains the crystal by up to 1.2% and shifts atoms by up to 0.13 Å.", "The ground state's Fermi level lies about 0.1 eV below a gap of about 0.5 eV, with 1 hole between them for every 24 atoms. The majority spin has a gap of 1.26 eV, with the Fermi level within 0.05 eV of its lower edge. r²SCAN puts the filled 5f levels of neptunium too high and the empty ones too low, which can close a gap, and then makes its magnetic order and spin polarisation unreliable. Such salts are usually insulators, so the real crystal may well have a gap.", "Its bands and formation energy have no values with spin–orbit coupling, since the further runs for that didn't find the crystal's magnetic state again.", "The sizes of their spin moments in μB with the coupling, and in brackets without it, are: Np 1.67 to 2.26 (0.00 to 2.43), net 0.10 (1.00) per formula unit."]}}